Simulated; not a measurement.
{"formula": "Nb2Be17", "space_group": "R-3m", "property": "Seebeck coefficient against doping and temperature", "of": {"carriers": "electrons"}, "method": {"name": "Boltzmann equation at a constant relaxation time, on HSE06's bands with spin–orbit coupling, as our own script fitted them to its levels and r²SCAN's", "program": "The DFT code and BoltzTraP2 26.3.1", "known_error": "In our tests on five undoped semimetals at 300 K, it had the wrong sign in two, and missed the measured coefficients by 8 to 79 μV/K, while it gave another, Fe₂VAl, a false gap of about 1 eV. In later tests with the DFT code on ScAs and WSi₂, whose bands overlap by over 1 eV, it had the right signs, and missed their small coefficients by up to 7 μV/K. Our only test on a doped crystal whose bands overlap by over 0.1 eV in r²SCAN was Cu₃SbSe₄, which is really a semiconductor, and there it missed measured coefficients by up to 370 μV/K."}, "notes": ["Each mass is that of one parabolic band with as many electrons and the same conductivity or Seebeck coefficient. Those are of the electrons alone, and count the undoped crystal's own among them. The Seebeck mass is null where no such band was found.", "The values without an axis are for grains of all orientations side by side.", "While one sign of carrier conducts, the coefficient depends on how the relaxation time changes with energy, and not on its length. The second set of values has scattering in proportion to the density of states, which in doped crystals missed measurements by more, nearly always falling short, and sometimes had the wrong sign. Among undoped semimetals it had the measured sign in CoSi, NbP, NbAs, TaAs and ScAs, but on r²SCAN's bands not in Fe₂VAl.", "Doping only moves the Fermi level in the static crystal's bands, which is crude at 10²¹ per cm³. Phonon drag and polarons are left out, and whether the crystal can be so doped or so heated isn't calculated."], "caution": "Some of these results are doubtful; see the notes after them.", "values": {"seebeck_coefficient_microvolt_per_K": null}, "structure": {"cell": {"a": 7.368, "c": 10.727}, "sites": [["Nb", "6c", 0, 0, 0.34], ["Be", "6c", 0, 0, 0.0989], ["Be", "9d", 0.5, 0, 0.5], ["Be", "18f", 0.2943, 0, 0], ["Be", "18h", 0.1641, 0.8359, 0.489]], "relaxed_in": "r²SCAN", "starting_structure": "a calculated one from the Materials Project"}, "ground_state": {"method": "r²SCAN", "program": "dft", "energy_above_hull_meV_per_atom": 0, "magnetic_order": "none"}, "notes_on_the_results": {"notes": ["The fit to HSE06's levels misses by more than our check allows. The interpolation misses further points by about 17 meV, which is more than our check allows. So the figures are only a guide, and aren't counted as this crystal's values.", "The bands are r²SCAN's, corrected by a fit to HSE06's own levels at 78 k-points. Near the edges the fit misses a point that is left out of it by about 49 meV, on average.", "The bands have an overlap of 1.78 eV, against an overlap of 1.59 eV in r²SCAN with spin–orbit coupling. A narrow gap or an overlap can change much with the method, and these results with it.", "Within 0.3 eV of their bottom, the conduction bands have minima at a point near k = (0.31, 0.21, 0.39) (12 valleys) and at a point near k = (0, 0.15, 0.6) (6 valleys, 0.03 eV higher). Here k is in the reciprocal axes of the conventional cell. Valleys with a barrier of under 15 meV between them count as one.", "BoltzTraP2 interpolated the bands from 740 k-points that symmetry leaves distinct, and misses further points in and around the overlap by about 17 meV.", "If the real crystal has a gap, even HSE06 may leave it too narrow or closed, since the structure was relaxed without one, which can move the bonds that set it.", "The undoped crystal's own electrons and holes change the coefficient by 10 μV/K or more up to 10²¹ per cm³ at 300 K, up to 10²¹ at 600 K and up to 10²¹ at 900 K, and the second set's often at heavier doping and lower temperature too. Those values, of which some even have their sign reversed, hang on the overlap, and on giving electrons and holes the same relaxation time.", "The undoped values hang on the overlap, and the coefficient above all on the assumption that electrons and holes have the same relaxation time. At 300, 600 and 900 K the two sets disagree even in its sign, so the bands alone don't settle it.", "No doping that was calculated gives the coefficient the carriers' own sign, so they have no power factor."]}, "run_times": {"this_property": ["r²SCAN+SOC single point with band energies, 10 runs (19 atoms, 400 k-points): from 15 s (bands at 35 k-points) to 58 s (bands at 132 k-points) on 16 vCPUs, summing to 4.5 min.", "Gaussian-process model of a hybrid's correction to the bands, 5 runs: 1 to 2 s each on 4 vCPUs (AMD EPYC), summing to 7 s.", "HSE06+SOC single point with band energies, 4 runs (19 atoms, 50 k-points, light settings): from 70 s (bands at 16 k-points) to 3.1 min (bands at 20 k-points) on 16 vCPUs, summing to 8.4 min.", "BoltzTraP2, band interpolation and Boltzmann transport (19 atoms, 10 bands, 740 irreducible k-points): 24 s on 4 vCPUs (AMD EPYC).", "BoltzTraP2, band interpolation and search for valleys (19 atoms, 10 bands, 740 irreducible k-points): 18 s on 4 vCPUs (AMD EPYC).", "Together these used 3.5 vCPU-hours."]}}